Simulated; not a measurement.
{"formula": "Ca3TeO6", "space_group": "P2_1/c", "property": "point defect", "of": {"defect": "interstitial Ca"}, "method": {"name": "DD-RSH-CAM supercell at one k-point, with the atoms held where r²SCAN left them after a search in PBEsol, and corrected for its size", "program": "VASP 6.6.1, with our DFT code for the band gap and the permittivities, and pydefect 0.10.1 for the correction", "known_error": "This sort of defect wasn't checked systematically, but donors' levels deeper than 0.1 eV were 0.4 eV from measured ones on average, and anion vacancies' 0.2 eV."}, "notes": ["Charges from +2 to 0 were calculated, in a supercell of 80 atoms whose images lie 11.1 Å apart. There, at one mean-value k-point, away from Γ, VASP relaxed seven defect structures with PBEsol, and then, with r²SCAN, the best at each charge that the defect held. A relaxation stops, often at its first step in the second functional, once it is predicted to gain under 4 meV more in the first or 8 meV in the second, and that gain is counted. One that runs out of steps may have up to 50 meV left. The size correction (after Kumagai and Oba) uses a static permittivity of 11.5 to 17.8 by axis.", "VASP then ran DD-RSH-CAM on three of the defect's structures and on the perfect cell, with the atoms held. Those are the states that were stable in r²SCAN or might become so, and the hybrid hasn't tested any other charge. The valence-band top is the perfect cell's highest level, moved by r²SCAN's step from its k-point to the true top, and the gap of 7.3 eV is DD-RSH-CAM's by our DFT code. These values leave out spin–orbit coupling, which hardly changes the ground state's gap. DD-RSH-CAM's share of exact exchange falls from 100% at short range to 29% at long range, which is the inverse of the crystal's electronic permittivity, and is half way between at 0.3 Å.", "Only its likeliest places were calculated, so a lower one may have been missed. Only the nearest neighbours are listed, so longer bonds may be left out.", "In our tests on nine oxides of Zn, Cd or main-group metals, DD-RSH-CAM's gap was always wider than the measured one, by 0.7 eV on average. So this gap may be too wide, and levels may lie nearer one edge or both than is given.", "The remaining notes are on the crystal's structure and ground state.", "The gap in r²SCAN is typically 20 to 30% too narrow, by our tests."], "caution": "Some of these results are doubtful; see the notes after them.", "values": {"host_band_gap_eV": 7.28, "stable_charges": [2, 0], "further_charges_may_be_stable": true, "transition_levels": [{"charges": "+2/0", "above_valence_band_eV": 5.16, "below_conduction_band_eV": 2.12}]}, "structure": {"cell": {"a": 5.566, "b": 5.812, "c": 9.742, "beta": 124.55}, "sites": [["Ca", "2a", 0, 0, 0], ["Ca", "4e", 0.2288, 0.0549, 0.745], ["Te", "2d", 0.5, 0, 0.5], ["O", "4e", 0.1689, 0.1784, 0.4505], ["O", "4e", 0.26, 0.7258, 0.43], ["O", "4e", 0.3885, 0.0542, 0.2752]], "relaxed_in": "r²SCAN", "starting_structure": "a calculated one from the Materials Project"}, "ground_state": {"method": "r²SCAN", "program": "our DFT code", "energy_above_hull_meV_per_atom": 0, "magnetic_order": "none"}, "notes_on_the_results": {"notes": ["As the Fermi level rises through the gap, the defect's charge goes from +2 to 0. (+2/0) lies 5.16 eV above the valence-band top and 2.12 eV below the conduction-band bottom. It takes more than one electron at once (negative U), and there the charge +1 lies 0.44 eV higher. No negative state was found to be stable in the gap.", "Counting from the valence-band top, the study from r²SCAN's energies, in HSE06's gap of 5.5 eV, has (+2/0) at 3.73 eV. That puts (+2/0) 1.72 eV below HSE06's conduction-band bottom.", "At a charge of +2, it has 5 O at 2.12 to 2.40 Å, and one Ca atom has moved 1.1 Å away from it. At a charge of 0, it has 5 O at 2.13 to 2.55 Å, and one Ca atom has moved 1.3 Å away from it.", "At a charge of 0, DD-RSH-CAM leaves a force of 1.2 eV/Å, net of any in the perfect cell, on an atom, so that state might gain up to some tenths of an eV by relaxing.", "No run was made at a negative charge, since the search stops where PBEsol shows no level of the defect's own for more electrons, so such a state isn't ruled out.", "Another form of this crystal is 2 meV per atom lower, so this one may be unstable to a distortion that this supercell can't hold."]}, "run_times": {"this_property": ["Our DFT code, r²SCAN DFPT permittivity and Born charges with their ground state (20 atoms, 36 k-points, further k-points of its own for the field's response): 10 s on 16 vCPUs (AMD EPYC).", "Our DFT code, RPA@r²SCAN dielectric matrix at one q-point with its ground state (20 atoms, 2 k-points, 1,083 empty bands, 150 eV screening cutoff): 22 s on 16 vCPUs (AMD EPYC).", "Our DFT code, DD-RSH-CAM single point (20 atoms, 24 k-points): 63 s on 16 vCPUs (AMD EPYC).", "Our DFT code, DD-RSH-CAM's screened stand-in single point with band energies (20 atoms, 24 k-points, bands at 5 k-points): 2.1 min on 16 vCPUs (AMD EPYC).", "Our DFT code, r²SCAN single point (20 atoms, 36 k-points): 16 s on 4 vCPUs (AMD EPYC).", "Our DFT code, HSE06 single point with band energies (20 atoms, 24 k-points, bands at 5 k-points): 96 s on 16 vCPUs (AMD EPYC).", "Our DFT code, r²SCAN single point with band energies (20 atoms, 72 k-points, bands at 4 k-points): 18 s on 4 vCPUs (AMD EPYC).", "Our DFT code, r²SCAN DFPT Γ-point phonons, permittivity and Born charges with their ground state (20 atoms, 36 k-points, further k-points of its own for the field's response): 42 s on 16 vCPUs (AMD EPYC).", "pydefect, finite-size charge corrections, 9 runs: 2 to 3 s each on 4 vCPUs, summing to 23 s.", "Its runs, timed or not, include those on the perfect crystal, and the semilocal search for the defect's structures."]}}